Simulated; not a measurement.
{"material": "GaSe-type Ga₂SSe (S–Ga–Ga–Se from the bottom) on PtSe₂, antiparallel", "series": ["One layer on PtSe₂, antiparallel, on a common lattice: the upper layer changes", "GaSe-type Ga₂SSe (S–Ga–Ga–Se from the bottom) on one layer, antiparallel, on a common lattice: the lower layer changes"], "method": "Plane-wave PAW DFT in VASP, with static nuclei and a dipole correction, for a free-standing stack. It's relaxed in r²SCAN+rVV10 at 480 eV and 12×12 k-points, and again in each of rev-vdW-DF2, optB86b-vdW and LDA, on that method's own lattice. The layers are strained to one lattice, at which their tensions cancel, so there is no moiré. HSE06-D3(BJ) gives single points on the r²SCAN+rVV10 structures, at 350 eV and 9×9 k-points. Levels are generalised Kohn–Sham ones, on the mesh and the lines of symmetry, or for HSE06 on its mesh and at the main method's edges and valleys. Spin–orbit coupling is left out unless it's named, and starts with spin were tried in r²SCAN+rVV10. Each layer's type of structure is assumed, and it may never have been made in that form. The whole upper layer is shifted along the cell's long diagonal, and at each shift only its mean place in the plane is held. Each stacking keeps its symmetry, which in the hollows is threefold. Barriers and stresses are read from a Fourier series through those energies and slopes. Real bilayers switch by moving their walls, so the barrier gives no coercive field. The FFT grids are set by hand, so that compared runs share them, and VASP warns wherever one is under its accurate size.", "definitions": "In the eclipsed stacking the facing anions lie over each other, and the hollow ones are a third and two thirds of the cell's long diagonal from it. A stacking's letters are its planes' sites from the bottom, with capitals for the anions and a space between layers. Two layers are parallel if the sites run the same way from the first plane of each to its second. The binding energy is against the layers alone on the same lattice, per area of one interface, and a spacing is between the facing planes of atoms. The potential's step is the electrostatic potential in the vacuum above less that below, and so is positive where the dipole points up. An electron's vacuum level is that much higher below than above. The polarisation is the dipole per area, which is ε₀ times the step. The moved electrons are those that cross the middle of a gap as the layers are put together.", "known_errors": ["Against measurements, r²SCAN+rVV10's mean absolute error, as a share of their mean, is 16% for the steps of BN's and four dichalcogenides' parallel stacks of 2 to 6 layers (chiefly Wang et al., arXiv:2108.07659, and Cao et al., arXiv:2407.20303; 14 values, mostly too low; 18% in changes between like cases, with 13 of 16 the right way; mark met); 2.8% for a BN bilayer's steps up to 1.7 GPa (arXiv:2609.30491; 5 values, mostly too high; 13% in changes between like cases, with 10 of 10 the right way; mark met); 6% for the splittings at K between the layers of WSe₂ (2 values; 36% in changes between like cases, with 1 of 1 the right way; mark met); 7% for bilayers' shear modes (10 values, mostly too low; 29% in changes between like cases, with 4 of 4 the right way; mark met); 6% for their breathing modes (7 values, mostly too low; 48% in changes between like cases, with 5 of 5 the right way; mark met); 51% for a shear wall's width in WS₂ (Weston et al., arXiv:1911.12664, who don't define it; 1 value, too high; mark missed); 0.3% for hexagonal layers' lattice constants, against their bulk crystals' (11 values, mostly too high; 2.2% in changes between like cases, with 53 of 53 the right way; mark met); 1.6% for the distances between layers' middles, against their bulk crystals' (13 values, mostly too high; 3.4% in changes between like cases, with 67 of 67 the right way; mark met). The marks are our own, and were set beforehand.", "Barriers and binding energies weren't checked against measurements. In an early sample of these bilayers, the bridge's energy differs from the RPA's by 6% (40 cases, and 30% at worst) in r²SCAN+rVV10, and by 77% (40 cases, mostly above, and 124% at worst) in HSE06-D3(BJ). Neither the RPA nor HSE06-D3(BJ) has its own spacings, on which that energy depends steeply.", "The LDA has no long-range dispersion. Its binding energies in an early sample of bilayers differ from r²SCAN+rVV10's by 34% (144 cases, mostly below, and 50% at worst).", "In an early sample, Quantum ESPRESSO differs from VASP by 7% (47 cases, mostly below, and at worst −9.9 against +1.9 mV) in the step, and 11% (56 cases, mostly below, and 18% at worst) in the bridge's energy. Each such percentage is the sum of the differences' sizes over the sum of the values'. A later case can differ by more than the sample's worst.", "A Janus layer's own step differs between the codes through Quantum ESPRESSO's potentials, which were made for PBE. In one MoSSe layer its step is 11% under VASP's with PseudoDojo's and 5% over with SG15's, while harder potentials move VASP's by under 2%.", "Band edges and gaps weren't checked against measurements. These methods' gaps, HSE06's included, are usually under a free layer's quasiparticle gap."], "layers_from_the_bottom": [{"layer": "PtSe₂", "structure": "octahedral (T)", "r²SCAN+rVV10": {"own_lattice_constant_A": 3.687, "strain_percent": -0.32, "size_of_its_own_step_V": 0.0}}, {"layer": "GaSe-type Ga₂SSe (S–Ga–Ga–Se from the bottom)", "structure": "of GaSe's type", "r²SCAN+rVV10": {"own_lattice_constant_A": 3.664, "strain_percent": 0.31, "size_of_its_own_step_V": 0.214}}], "symmetry": "The two hollow stackings aren't related by symmetry, so they can differ in energy, and their dipoles needn't be opposite.", "lattice_constant_A": {"r²SCAN+rVV10": 3.675, "rev-vdW-DF2": 3.702, "optB86b-vdW": 3.696, "LDA": 3.648}, "binding_energy_in_the_lower_hollow_meV_per_A2": {"r²SCAN+rVV10": 16.55, "LDA": 10.68}, "stackings": {"first hollow": {"sites": "AbC AccA", "spacing_A": {"r²SCAN+rVV10": 3.144, "rev-vdW-DF2": 3.038, "optB86b-vdW": 3.041, "LDA": 2.883}, "potential's_step_mV": {"r²SCAN+rVV10": 360.0, "rev-vdW-DF2": 407.4, "optB86b-vdW": 401.9, "LDA": 406.7, "HSE06-D3(BJ)": 329.2}, "upward_force_left_on_the_upper_layer_eV_per_A_per_cell": {"HSE06-D3(BJ)": -0.104}, "electrons_moved_up_1e12_per_cm2": {"r²SCAN+rVV10": [-4.2]}, "shear_mode_of_rigid_layers_per_cm": {"r²SCAN+rVV10": 14.6, "rev-vdW-DF2": 15.2, "optB86b-vdW": 15.3, "LDA": 17.4}, "breathing_mode_of_rigid_layers_per_cm": {"r²SCAN+rVV10": 24.8, "rev-vdW-DF2": 24.8, "optB86b-vdW": 25.0, "LDA": 25.9}, "gap_eV": {"r²SCAN+rVV10": 1.509, "rev-vdW-DF2": 1.235, "rev-vdW-DF2 with spin–orbit coupling": 1.111, "optB86b-vdW": 1.258, "LDA": 1.203, "HSE06": 1.945}, "valence_and_conduction_edges_against_the_vacuum_above_eV": {"r²SCAN+rVV10": [-5.5, -3.991], "rev-vdW-DF2": [-5.352, -4.117], "rev-vdW-DF2 with spin–orbit coupling": [-5.227, -4.115], "optB86b-vdW": [-5.314, -4.056], "LDA": [-5.264, -4.061], "HSE06": [-5.744, -3.799]}, "their_places": {"r²SCAN+rVV10": ["0.21 of the way from Γ to K, with 73% and 27% on the layers from the bottom", "0.48 of the way from Γ to M, with 96% and 4% on the layers from the bottom"], "rev-vdW-DF2 with spin–orbit coupling": ["0.21 of the way from Γ to K, with 84% and 16% on the layers from the bottom", "0.48 of the way from Γ to M, with 94% and 6% on the layers from the bottom"], "HSE06": ["Γ, with 100% and 0% on the layers from the bottom", "0.44 of the way from Γ to M, with 96% and 4% on the layers from the bottom"]}}, "second hollow": {"sites": "AbC BaaB", "energy_over_the_first_hollow_meV_per_cell": {"r²SCAN+rVV10": -3.86, "optB86b-vdW": -3.73, "LDA": -4.32, "HSE06-D3(BJ)": -1.95}, "spacing_A": {"r²SCAN+rVV10": 3.131, "rev-vdW-DF2": 3.036, "optB86b-vdW": 3.038, "LDA": 2.891}, "potential's_step_mV": {"r²SCAN+rVV10": 281.8, "rev-vdW-DF2": 312.9, "optB86b-vdW": 309.8, "LDA": 277.0, "HSE06-D3(BJ)": 262.2}, "upward_force_left_on_the_upper_layer_eV_per_A_per_cell": {"HSE06-D3(BJ)": -0.099}, "electrons_moved_up_1e12_per_cm2": {"r²SCAN+rVV10": [-1.56]}, "shear_mode_of_rigid_layers_per_cm": {"r²SCAN+rVV10": 15.1, "rev-vdW-DF2": 15.5, "optB86b-vdW": 15.5, "LDA": 17.3}, "breathing_mode_of_rigid_layers_per_cm": {"r²SCAN+rVV10": 25.7, "rev-vdW-DF2": 25.9, "optB86b-vdW": 26.0, "LDA": 27.4}, "gap_eV": {"r²SCAN+rVV10": 1.471, "rev-vdW-DF2": 1.218, "rev-vdW-DF2 with spin–orbit coupling": 1.111, "optB86b-vdW": 1.242, "LDA": 1.144, "HSE06": 1.939}, "valence_and_conduction_edges_against_the_vacuum_above_eV": {"r²SCAN+rVV10": [-5.549, -4.078], "rev-vdW-DF2": [-5.418, -4.199], "rev-vdW-DF2 with spin–orbit coupling": [-5.307, -4.196], "optB86b-vdW": [-5.379, -4.136], "LDA": [-5.353, -4.209], "HSE06": [-5.798, -3.859]}, "their_places": {"r²SCAN+rVV10": ["0.21 of the way from Γ to K, with 69% and 31% on the layers from the bottom", "0.72 of the way from Γ to K, with 99% and 1% on the layers from the bottom"], "rev-vdW-DF2 with spin–orbit coupling": ["0.21 of the way from Γ to K, with 83% and 17% on the layers from the bottom", "0.48 of the way from Γ to M, with 94% and 6% on the layers from the bottom"], "HSE06": ["0.22 of the way from Γ to M, with 69% and 31% on the layers from the bottom", "0.44 of the way from Γ to M, with 97% and 3% on the layers from the bottom"]}}, "bridge": {"sites": "midway between the hollows", "energy_over_the_first_hollow_meV_per_cell": {"r²SCAN+rVV10": 14.95, "LDA": 18.32, "HSE06-D3(BJ)": 26.64}, "spacing_A": {"r²SCAN+rVV10": 3.267, "LDA": 3.054}, "potential's_step_mV": {"r²SCAN+rVV10": 316.8, "LDA": 337.6, "HSE06-D3(BJ)": 294.7}, "upward_force_left_on_the_upper_layer_eV_per_A_per_cell": {"HSE06-D3(BJ)": -0.096}}, "eclipsed": {"sites": "AbC CbbC", "energy_over_the_first_hollow_meV_per_cell": {"r²SCAN+rVV10": 75.28, "optB86b-vdW": 80.21, "LDA": 73.0, "HSE06-D3(BJ)": 128.37}, "spacing_A": {"r²SCAN+rVV10": 3.856, "rev-vdW-DF2": 3.767, "optB86b-vdW": 3.758, "LDA": 3.741}, "potential's_step_mV": {"r²SCAN+rVV10": 276.5, "rev-vdW-DF2": 329.0, "optB86b-vdW": 329.2, "LDA": 285.7, "HSE06-D3(BJ)": 267.8}, "upward_force_left_on_the_upper_layer_eV_per_A_per_cell": {"HSE06-D3(BJ)": -0.081}}}, "sliding_between_the_hollows": {"change_in_the_step_from_the_first_to_the_second_mV": {"r²SCAN+rVV10": -78.2, "rev-vdW-DF2": -94.5, "optB86b-vdW": -92.2, "LDA": -129.7, "HSE06-D3(BJ)": -66.9}, "half_the_change_in_polarisation_pC_per_m": {"r²SCAN+rVV10": 0.346, "rev-vdW-DF2": 0.418, "optB86b-vdW": 0.408, "LDA": 0.574, "HSE06-D3(BJ)": 0.296}, "methods_agree_on_that_change's_sign": "yes", "methods_agree_on_the_lower_hollow": "yes", "barrier_from_the_lower_hollow_meV_per_cell": {"r²SCAN+rVV10": 18.82, "LDA": 22.76}, "barrier_from_the_lower_hollow_meV_per_A2": {"r²SCAN+rVV10": 1.609, "LDA": 1.975}, "barrier_from_the_higher_hollow_meV_per_cell": {"r²SCAN+rVV10": 14.96, "LDA": 18.44}, "largest_shear_stress_out_of_the_lower_hollow_MPa": {"r²SCAN+rVV10": 374.0, "optB86b-vdW": 388.0, "LDA": 457.0}}, "r²SCAN+rVV10_along_the_long_diagonal": {"shift_from_the_eclipsed_stacking_A": [0.0, 1.061, 2.122, 2.652, 3.183, 3.713, 4.244, 5.305], "energy_meV_per_cell": [75.28, 48.18, 0.0, 9.02, 14.95, 6.41, -3.86, 47.43], "spacing_A": [3.856, 3.563, 3.144, 3.218, 3.267, 3.206, 3.131, 3.558], "potential's_step_mV": [276.5, 301.9, 360.0, 343.3, 316.8, 294.2, 281.8, 290.9]}, "r²SCAN+rVV10_structure_in_the_second_hollow": {"cell_A": [[3.1829, -1.8377, 0.0], [3.1829, 1.8377, 0.0], [0.0, 0.0, 25.0]], "fractional_positions": {"Se": "0.0000 0.0000 0.2903; 0.6667 0.6667 0.3970; 0.3333 0.3333 0.7087", "Pt": "0.3333 0.3333 0.3437", "S": "0.3333 0.3333 0.5222", "Ga": "0.0000 0.0000 0.5634; 0.0000 0.0000 0.6609"}}, "run_times": ["r²SCAN+rVV10 relaxation in VASP, 10 runs (3 to 4 atoms): 47 to 804 s each on 8 vCPUs (AMD EPYC, Intel Xeon).", "r²SCAN+rVV10 relaxation in VASP, 10 runs (4 to 7 atoms): 495 to 1,065 s each on 16 vCPUs (AMD EPYC, Intel Xeon).", "r²SCAN+rVV10 single point and bands in VASP, 2 runs (7 atoms): 301 to 389 s each on 32 vCPUs (AMD EPYC).", "r²SCAN+rVV10 single points in VASP, 2 runs (7 atoms): 700 to 1,085 s each on 16 vCPUs (AMD EPYC).", "rev-vdW-DF2 relaxation in VASP, 13 runs (3 to 7 atoms): 28 to 391 s each on 8 vCPUs (AMD EPYC, Intel Xeon).", "rev-vdW-DF2 relaxation in VASP, 5 runs (7 atoms): 217 to 300 s each on 16 vCPUs (AMD EPYC, Intel Xeon).", "rev-vdW-DF2 single point and bands in VASP, 2 runs (7 atoms): 152 to 184 s each on 16 vCPUs (AMD EPYC).", "rev-vdW-DF2 single point and bands with spin–orbit coupling in VASP, 2 runs (7 atoms): 502 to 750 s each on 32 vCPUs (AMD EPYC, Intel Xeon).", "rev-vdW-DF2 single points in VASP, 2 runs (7 atoms): 567 to 805 s each on 8 vCPUs (AMD EPYC).", "optB86b-vdW relaxation in VASP, 13 runs (3 to 7 atoms): 35 to 425 s each on 8 vCPUs (AMD EPYC, Intel Xeon).", "optB86b-vdW relaxation in VASP, 5 runs (7 atoms): 254 to 518 s each on 16 vCPUs (AMD EPYC).", "optB86b-vdW single point and bands in VASP, 2 runs (7 atoms): 125 to 361 s each on 16 vCPUs (AMD EPYC, Intel Xeon).", "optB86b-vdW single points in VASP, 2 runs (7 atoms): 582 to 670 s each on 8 vCPUs (AMD EPYC, Intel Xeon).", "LDA relaxation in VASP, 13 runs (3 to 7 atoms): 22 to 319 s each on 8 vCPUs (AMD EPYC, Intel Xeon).", "LDA relaxation in VASP, 5 runs (7 atoms): 284 to 490 s each on 16 vCPUs (AMD EPYC, Intel Xeon).", "LDA single point and bands in VASP, 2 runs (7 atoms): 78 to 144 s each on 16 vCPUs (AMD EPYC, Intel Xeon).", "LDA single points in VASP, 2 runs (7 atoms): 659 to 661 s each on 8 vCPUs (AMD EPYC).", "HSE06-D3(BJ) single point in VASP, 4 runs (7 atoms): 1,430 to 3,081 s each on 32 vCPUs (AMD EPYC, Intel Xeon).", "r²SCAN+rVV10 single points with spin in VASP, 2 runs (7 atoms): 439 to 695 s each on 16 vCPUs (AMD EPYC, Intel Xeon).", "r²SCAN+rVV10 single points of the layers, together and alone, in VASP, 2 runs (7 atoms): 252 to 463 s each on 16 vCPUs (AMD EPYC).", "r²SCAN+rVV10 relaxation in VASP (7 atoms): 444 s on 32 vCPUs (AMD EPYC)."]}